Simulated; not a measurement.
{"formula": "YRh2Al10", "space_group": "Cmcm", "property": "optical response and colour of a metal", "method": {"name": "r²SCAN", "program": "dft", "known_error": "In our tests on 21 metals, its reflectance near 633 nm missed the measured one by 4 percentage points in the median, but by 19 to 28 in copper, TiN and AuAl₂, and in an earlier test by 38 in VN."}, "notes": ["The spectrum is that of independent particles, without local fields or spin–orbit coupling. The free electrons' damping isn't calculated, but taken as 0.1 eV. The transitions between bands are smeared by 0.1 eV, and their lifetimes, which would smooth peaks and dips, are left out.", "A reflectance is a flat surface's at normal incidence, and the colour is that of its mirror reflection in daylight. They and ε are means over polarisations. The film is free-standing and has that mean ε, and the sunlight is AM1.5G. The sphere is far smaller than the wavelength, and a value for a range is a mean over photon energy.", "The lowest plasmon is taken as the first energy at which ε₁ rises through zero with an ε₂ under 2, or under 5 if that zero is sharp. The strongest peak of energy loss can lie far higher. Over 8 eV ε₁ often grazes zero, so the plasmon can be many eV wide, and another zero could have counted. Its energy hasn't been tested against measurement."], "values": {"unscreened_plasma_energy_of_free_electrons_eV": 2.7, "least_unscreened_plasma_energy_over_polarisations_eV": 2.24, "polarisation_of_plasmon_and_onset": "along c", "lowest_plasmon_eV": 16.9, "interband_onset_eV": null, "reflectance_percent": {"450 nm": 60, "550 nm": 61, "633 nm": 62, "650 nm": 62}, "permittivity_at_633_nm": {"ε1": 0.5, "ε2": 35}, "interband_ε2": {"0.5 eV": 66, "0.75 eV": 55, "1 eV": 48, "1.25 eV": 43, "1.5 eV": 32, "2 eV": 34, "3 eV": 19, "5 eV": 9.1}, "colour_CIELAB": {"L*": 83, "a*": 0, "b*": 2, "C*": 2}, "sunlight_absorbed_by_an_opaque_piece_percent": 38, "daylight_through_a_10_nm_film_percent": 14, "width_of_hyperbolic_range_eV": 0.0, "absorption_of_a_small_sphere_in_water_um2_per_um3": {"400 to 700 nm": 11, "700 to 1350 nm": 3.6}, "mean_interband_ε2_from_800_to_2500_nm": 48}, "structure": {"cell": {"a": 8.984, "b": 10.213, "c": 9.085}, "sites": [["Y", "4c", 0, 0.1269, 0.25], ["Rh", "8d", 0.25, 0.25, 0], ["Al", "8e", 0.2221, 0, 0], ["Al", "8f", 0, 0.1553, 0.6016], ["Al", "8f", 0, 0.3791, 0.0535], ["Al", "8g", 0.1471, 0.6274, 0.25], ["Al", "8g", 0.2291, 0.368, 0.25]], "relaxed_in": "r²SCAN", "starting_structure": "a calculated one from the Alexandria database"}, "ground_state": {"method": "r²SCAN", "program": "dft", "energy_above_hull_meV_per_atom": 0, "magnetic_order": "none"}, "notes_on_the_results": {"notes": ["The free electrons' plasma energy is 2.70 eV (2.8 along a, 2.2 along b and 3.0 along c). The plasmon is given for light polarised along c, where the crystal conducts best. That polarisation's ε₁ first rises through zero at 0.47 eV, but with an ε₂ of 76 that is too damped to count as a plasmon. The lowest zero that is sharp, or has little loss, is the plasmon at 16.90 eV.", "For light polarised along c, the ε₂ of the transitions between bands is already over 1 at 0.3 eV, the lowest energy that is looked at, so no onset is given. A clear window, in which it stays under 1 just above the plasmon, is looked for only where the plasmon lies under 5 eV.", "At 633 nm, by axis, ε is 2.2 + 34i along a, −1.2 + 33i along b and 0.45 + 39i along c. Depending on the polarisation, it reflects 61% along a, 62% along b and 64% along c, a contrast of 3 points.", "The absorption of a small sphere of it in water has no strong, clear peak between 0.5 and 5 eV, but rises to 57 μm² per μm³ by 5 eV. The sphere's plasmon needs ε₁ near −3.5 and a small ε₂.", "From 0.3 eV, the lowest energy that is looked at, to 0.47 eV, ε₁ is negative for one polarisation and positive for another, and that is the widest of several such stretches. But to count as hyperbolic it has to be larger in size than ε₂ in both, and no such range is 0.05 eV wide. Within that stretch it comes nearest at 0.39 eV, where ε is −13 + 90i along a, 11 + 85i along b and −9.2 + 90i along c."]}, "run_times": {"this_property": ["r²SCAN single point with independent-particle optics (26 atoms, 150 k-points, 75-point k-mesh for the optics, 232 bands, k·p interpolation between the k-points): 1.7 min on 16 vCPUs (Intel Xeon)."]}}